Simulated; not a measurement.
{"formula": "TmVO4", "space_group": "I4_1/a", "property": "effective masses", "method": {"name": "r²SCAN without spin–orbit coupling or phonons, as the bare bands' conductivity masses, averaged over each edge's carriers at 300 K", "program": "Our DFT code and BoltzTraP2 26.3.1", "known_error": "We have no test with 4f electrons in the core, and in our tests against HSE06 with spin–orbit coupling, r²SCAN's mean masses were 8% off for the electrons of 12 semiconductors and 13% off for the holes of nine, which were mostly too light."}, "notes": ["A carrier's mass is the harmonic mean over directions.", "The distance to the next band is the least at one k-point, among the states within 0.1 eV of the edge.", "Real 4f levels, which are left out, can lie within the gap, and then take the place of a band edge.", "The remaining notes are on the crystal's structure and ground state.", "Tm is calculated as trivalent, with its 4f electrons held in the core, so their moment and levels are left out. Its PAW file is pslibrary's, regenerated with an added f projector that was set by agreement with VASP.", "Tm's empty 4f level may really lie below the conduction band, and narrow the gap.", "The gap in r²SCAN is usually too narrow, unless a real 4f level lies inside it."], "caution": "The crystal's structure or ground state is in some doubt; see the notes after the results.", "values": {"electron_mass_mₑ": 2.8, "electron_masses_by_direction_mₑ": {"in the ab plane": 2.1, "along c": 8.0}, "electron_density_of_states_mass_mₑ": 3.0, "effective_density_of_conduction_states_at_300_K_per_cm3": 1.3e+20, "conduction_bottom_at": "Γ", "distance_to_the_next_conduction_band_eV": 0.06, "hole_mass_mₑ": 2.9, "hole_masses_by_direction_mₑ": {"in the ab plane": 2.1, "along c": 13}, "hole_density_of_states_mass_mₑ": 5.9, "effective_density_of_valence_states_at_300_K_per_cm3": 3.6e+20, "valence_top_at": "Γ", "distance_to_the_next_valence_band_eV": 0.0}, "structure": {"origin_choice": 2, "cell": {"a": 4.972, "c": 10.996}, "sites": [["Tm", "4a", 0, 0.25, 0.125], ["V", "4b", 0, 0.25, 0.625], ["O", "16f", 0.1494, 0.006, 0.2938]], "relaxed_in": "r²SCAN", "starting_structure": "a calculated one from the Open Quantum Materials Database"}, "ground_state": {"method": "r²SCAN", "program": "our DFT code", "energy_above_hull_meV_per_atom": 22, "magnetic_order_without_4f_moments": "none"}, "notes_on_the_results": {"notes": ["Two bands meet at the valence top, to within 5 meV.", "The remaining notes are on the crystal's structure and ground state.", "The crystal lies 22 meV per atom above another structure of this formula, one from the Materials Project in space group I4_1/amd."]}, "run_times": {"this_property": ["Our DFT code, r²SCAN single point with band energies (12 atoms, 75 k-points, bands at 67 k-points): 8 s on 4 vCPUs (AMD EPYC).", "Our DFT code, r²SCAN single point with band energies, 4 runs (12 atoms, 75 k-points): from 8 s (bands at 281 k-points) to 10 s (bands at 320 k-points) on 16 vCPUs (AMD EPYC), summing to 35 s.", "BoltzTraP2, band interpolation and Boltzmann transport (12 atoms, 8 bands, 582 irreducible k-points): 11 s on 4 vCPUs (Intel Xeon).", "Together these used 11 vCPU-minutes."]}}